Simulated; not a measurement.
{"formula": "Na2Ti3Cl8", "space_group": "C2/m", "property": "phonon spectrum", "method": {"name": "harmonic phonons by finite displacements in r²SCAN+U", "program": "The DFT code for the forces and phonopy 4.13 for the interpolation, with our own scripts for the force constants and sums", "known_error": "In our tests of r²SCAN on magnetic insulators, mostly with a U, the highest optical frequency at Γ, without any longitudinal shift, was typically 1% from the measured one and at worst 35% (17 crystals), and the entropy, which lacks the spins' part, up to 22% too low (4)."}, "notes": ["The force constants are from frozen waves at 6 distinct wavevectors, on a superlattice that is at least 14 Å across.", "The LO–TO splitting is from Born charges and ε∞ found by perturbation theory with PBEsol+U, on the crystal as relaxed in PBEsol+U, with a U of 4 eV on Ti, so the longitudinal modes and the highest frequency are less sure than the rest.", "The optical frequencies at Γ are without the shift of the longitudinal modes.", "The sums over the modes are given whether or not the crystal survives to each temperature, and leave out anharmonicity, thermal expansion and the spins' part.", "The forces are those of its calculated ferrimagnetic order at 0 K.", "An instability between the calculated wavevectors could be missed, as could a weak one to a uniform strain.", "The Debye temperature is that of a Debye spectrum with the same mean frequency, and can lie far from the usual one, which rests on the sound waves.", "The dispersion's lines are in the reciprocal axes of the conventional cell, and run from Γ up to the wave that doubles the primitive cell. A point with * is interpolated, which is least sure for the lowest branches, and can make a real mode imaginary. At ζ = 0 the longitudinal modes have their shift for that direction.", "Wavevectors q are in the reciprocal axes of the conventional cell.", "The remaining notes are on the crystal's structure and ground state.", "In our tests on five chlorides and bromides, the gap in r²SCAN with a U was up to 1.5 eV too narrow.", "r²SCAN+U can choose the wrong magnetic order, or give one to a crystal that really has none.", "With a U, an order of the d orbitals can distort a crystal far more than it really does."], "caution": "Some of these results are doubtful; see the notes after them.", "structure": {"cell": {"a": 12.961, "b": 7.519, "c": 7.844, "beta": 123.49}, "sites": [["Na", "4i", 0.3412, 0, 0.5262], ["Ti", "2a", 0, 0, 0], ["Ti", "4e", 0.25, 0.25, 0], ["Cl", "4i", 0.0959, 0, 0.7859], ["Cl", "4i", 0.3994, 0, 0.2211], ["Cl", "8j", 0.1605, 0.2384, 0.2216]], "relaxed_in": "r²SCAN+U (U = 1.4 eV on Ti)", "starting_structure": "a measured one from the Crystallography Open Database"}, "values": {"has_imaginary_modes": false, "highest_frequency_cm-1": 308, "optical_frequencies_at_gamma_cm-1": [88, 90, 94, 104, 105, 107, 110, 119, 120, 139, 141, 142, 143, 154, 155, 158, 159, 166, 167, 176, 192, 196, 196, 198, 227, 227, 236, 236, 238, 242, 256, 260, 266, 268, 268, 278], "highest_longitudinal_frequency_at_gamma_cm-1": 308, "frequencies_at_zone_boundary_cm-1": {"q = (0, 0, 1/2)": [30, 31, 74, 76, 79, 85, 90, 92, 111, 117, 124, 130, 131, 138, 139, 139, 147, 162, 168, 169, 170, 171, 180, 190, 191, 192, 192, 224, 225, 235, 235, 237, 246, 255, 259, 278, 281, 281, 305], "q = (1/2, 1/2, 1/2)": [43, 58, 71, 78, 82, 85, 94, 104, 118, 118, 120, 122, 124, 134, 137, 138, 146, 156, 159, 172, 176, 180, 181, 185, 189, 194, 204, 225, 227, 228, 232, 248, 250, 252, 257, 262, 276, 283, 295], "q = (1, 0, 0)": [44, 59, 71, 77, 81, 84, 93, 102, 118, 118, 118, 122, 123, 136, 138, 140, 148, 157, 160, 172, 175, 179, 184, 184, 189, 195, 204, 225, 228, 228, 232, 244, 251, 252, 254, 263, 278, 283, 294], "q = (1/2, 1/2, 0)": [55, 56, 59, 63, 85, 88, 97, 105, 113, 114, 117, 117, 126, 138, 140, 150, 154, 155, 166, 167, 170, 173, 184, 189, 191, 193, 214, 220, 226, 232, 233, 245, 253, 253, 258, 261, 266, 282, 292], "q = (1, 0, 1/2)": [55, 56, 59, 62, 84, 88, 96, 105, 111, 112, 117, 119, 124, 138, 140, 149, 155, 155, 166, 168, 170, 178, 184, 188, 191, 194, 214, 220, 227, 232, 233, 247, 248, 254, 258, 258, 267, 280, 292]}, "dispersion_cm-1": {"(ζ, 0, 0)": {"ζ = 0": [0, 0, 0, 88, 91, 94, 104, 105, 107, 110, 120, 120, 139, 141, 142, 143, 155, 157, 159, 166, 167, 168, 176, 192, 196, 197, 198, 227, 227, 235, 236, 238, 242, 256, 264, 268, 268, 276, 307], "ζ = 1/2*": [25, 33, 58, 82, 85, 87, 95, 105, 111, 113, 118, 126, 126, 136, 143, 145, 153, 158, 166, 169, 171, 173, 176, 186, 191, 196, 206, 225, 225, 234, 234, 240, 241, 255, 266, 267, 272, 275, 301], "ζ = 1": [44, 59, 71, 77, 81, 84, 93, 102, 118, 118, 118, 122, 123, 136, 138, 140, 148, 157, 160, 172, 175, 179, 184, 184, 189, 195, 204, 225, 228, 228, 232, 244, 251, 252, 254, 263, 278, 283, 294]}, "(0, ζ, 0)": {"ζ = 0": [0, 0, 0, 88, 91, 94, 104, 105, 109, 110, 119, 120, 139, 141, 142, 143, 154, 158, 159, 164, 166, 167, 176, 192, 195, 196, 198, 227, 227, 236, 236, 238, 242, 260, 265, 266, 268, 278, 308], "ζ = 1/2*": [45, 51, 69, 78, 81, 87, 91, 110, 113, 115, 117, 118, 120, 138, 142, 146, 152, 158, 162, 167, 173, 177, 179, 185, 191, 196, 210, 223, 225, 231, 234, 242, 248, 257, 260, 263, 273, 274, 297], "ζ = 1": [44, 59, 71, 77, 81, 84, 93, 102, 118, 118, 118, 122, 123, 136, 138, 140, 148, 157, 160, 172, 175, 179, 184, 184, 189, 195, 204, 225, 228, 228, 232, 244, 251, 252, 254, 263, 278, 283, 294]}, "(0, 0, ζ)": {"ζ = 0": [0, 0, 0, 88, 91, 94, 104, 105, 107, 110, 119, 120, 139, 141, 142, 143, 155, 156, 159, 166, 167, 176, 178, 192, 196, 198, 206, 227, 227, 235, 236, 238, 242, 256, 260, 266, 268, 270, 303], "ζ = 1/4*": [20, 20, 52, 82, 84, 86, 96, 97, 112, 114, 118, 130, 133, 134, 143, 144, 161, 162, 163, 165, 167, 168, 181, 187, 194, 195, 201, 225, 226, 235, 235, 237, 244, 256, 260, 273, 275, 276, 304], "ζ = 1/2": [30, 31, 74, 76, 79, 85, 90, 92, 111, 117, 124, 130, 131, 138, 139, 139, 147, 162, 168, 169, 170, 171, 180, 190, 191, 192, 192, 224, 225, 235, 235, 237, 246, 255, 259, 278, 281, 281, 305]}}, "density_of_states": {"bin_width_cm-1": 20, "percent_of_modes": [0, 1, 4, 6, 7, 10, 9, 9, 11, 10, 2, 12, 7, 8, 3, 0]}, "mean_frequency_cm-1": 169, "mean_frequency_by_element_cm-1": {"Na": 139, "Ti": 190, "Cl": 168}, "debye_temperature_of_the_mean_frequency_K": 324, "widest_gap_cm-1": 0, "zero_point_energy_meV_per_atom": 31.4, "vibrational_free_energy_meV_per_atom": {"50 K": 31, "100 K": 27, "200 K": 8, "298 K": -21, "600 K": -155, "1000 K": -392}, "vibrational_entropy_J_per_K_mol_atoms": {"50 K": 3.4, "100 K": 11.2, "200 K": 24.4, "298 K": 33.4, "600 K": 50.3, "1000 K": 62.9}, "isochoric_heat_capacity_J_per_K_mol_atoms": {"50 K": 6.9, "100 K": 15.6, "200 K": 21.8, "298 K": 23.4, "600 K": 24.6, "1000 K": 24.8}, "isochoric_specific_heat_at_298_K_J_per_g_K": 0.643, "mean_on_site_force_constant_N_per_m": {"Na": 28, "Ti": 123, "Cl": 68}, "rms_displacement_along_one_axis_at_298_K_Å": {"Na": 0.162, "Ti": 0.124, "Cl": 0.136}, "rms_displacement_along_one_axis_at_0_K_Å": {"Na": 0.077, "Ti": 0.051, "Cl": 0.06}, "rms_displacement_by_axis_at_298_K_Å": {"Na": {"a": 0.167, "b": 0.167, "c": 0.156}, "Ti": {"a": 0.122, "b": 0.123, "c": 0.126}, "Cl": {"a": 0.135, "b": 0.138, "c": 0.136}}}, "ground_state": {"method": "r²SCAN+U", "program": "dft", "energy_above_hull_meV_per_atom": 3, "magnetic_order": "ferrimagnetic", "kind_of_order_is_decided_in_this_method": false}, "notes_on_the_results": {"notes": ["The zone's boundary is listed only where a wave doubles the cell. The softest mode there has 63% of its kinetic energy on Cl and 37% on Ti, and moves the atoms mostly along a.", "The spectrum has no gap wider than 6 cm⁻¹.", "Its d or f orbitals are ordered, and how its modes split depends on which of their states the search found.", "The remaining notes are on the crystal's structure and ground state.", "Its volume ends 11% larger than in the measured structure from which it began, which is beyond the usual error.", "The crystal's structure is within 0.1 Å of space group R-3m.", "The crystal's relaxation began in space group R3m with 13 atoms in the primitive cell, and didn't keep that symmetry.", "The magnetic order is undecided, since the lowest states are too close to rank with confidence."]}, "run_times": {"this_property": ["r²SCAN+U single point, 109 runs (spin-polarised): from 20 s (13 atoms, 96 k-points) to 1.8 min (26 atoms, 48 k-points) on 16 vCPUs (AMD EPYC), summing to 2.2 h.", "PBEsol+U single point, 5 runs (13 atoms, spin-polarised): from 7 s (16 k-points, light settings) to 66 s (5×5×5 k-mesh) on 4 vCPUs (Intel Xeon), summing to 2.1 min.", "PBEsol+U search for the lowest filling of the orbitals, 2 runs (13 atoms, 2×2×2 k-mesh, spin-polarised, light settings): 9 to 91 s each on 4 vCPUs (Intel Xeon).", "PBEsol+U relaxation (13 atoms, 3×3×3 k-mesh, spin-polarised, 4 steps): 28 s on 4 vCPUs (Intel Xeon 6975P-C).", "PBEsol+U single point with band energies, 2 runs (13 atoms, 5×5×5 k-mesh, spin-polarised): 16 s (bands at 10 k-points) and 64 s (bands at 86 k-points) on 4 vCPUs.", "PBEsol+U DFPT permittivity and Born charges with their ground state (13 atoms, 3×3×3 k-mesh, further k-points of its own for the field's response, spin-polarised): 2.2 min on 4 vCPUs (Intel Xeon 6975P-C).", "phonopy, phonon spectrum and thermal properties from given force constants (13 atoms): 3 s on 4 vCPUs (AMD EPYC).", "phonopy, phonon density of states from given force constants (13 atoms): 3 s on 4 vCPUs (AMD EPYC).", "phonopy, phonon dispersion from given force constants (13 atoms): 2 s on 4 vCPUs (AMD EPYC).", "Together these used 36 vCPU-hours."]}}